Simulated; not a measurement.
{"formula": "PbS", "space_group": "Fm-3m", "property": "shifts of the vibrations at Γ with pressure", "method": {"name": "harmonic modes at Γ, from force constants by displacements in r²SCAN+rVV10, in cells with 2% less and more volume, with the shape and atoms relaxed", "program": "The DFT code, with our own scripts for the modes and their slopes", "known_error": "In our tests on 14 insulators without moments, half of 62 measured slopes, all under 10 cm⁻¹ per GPa, were met within 0.4, and nine in ten within 1.1."}, "notes": ["A Grüneisen parameter is −d ln ν/d ln V, and a slope is that times the frequency over the bulk modulus, both at zero pressure and 0 K.", "In our tests, two codes' Grüneisen parameters differed by up to 0.15 for lines above 170 cm⁻¹, and mostly by up to 0.4 for those from 90 to 150, and none under 90 was compared. For a line near 90 cm⁻¹ that pressure softens fast, they were −5.9 and −4.4.", "Polar modes are taken at their transverse frequencies.", "The vibrations are calculated without spin–orbit coupling, which can shift them with such heavy atoms.", "The remaining notes are on the crystal's structure and ground state.", "The ground state's two gaps alone don't show whether spin–orbit coupling has inverted the bands.", "Without spin–orbit coupling, the gap in r²SCAN+rVV10 of a compound of Pb, Bi or Po can be far wider than the real one, as it is in PbTe and Bi₂Te₃.", "With spin–orbit coupling a gap in r²SCAN+rVV10 is usually too narrow, unless the bands are inverted, so it needn't be nearer the real one than the gap without."], "structure": {"cell": {"a": 5.941}, "sites": [["Pb", "4a", 0, 0, 0], ["S", "4b", 0.5, 0.5, 0.5]], "relaxed_in": "r²SCAN+rVV10", "starting_structure": "a measured one from the Crystallography Open Database"}, "values": {"highest_mode_slope_cm-1_per_GPa": 13.7, "highest_mode_gruneisen_parameter": 13.7, "least_gruneisen_parameter_of_modes_from_50_cm-1": 13.7, "modes": [{"frequency_cm-1": 61, "symmetry": "T1u", "allowed_in": "infrared", "gruneisen_parameter": 13.7, "slope_cm-1_per_GPa": 13.7, "kinetic_energy_and_motion": "S 87%"}], "bulk_modulus_GPa": 61}, "measured": ["The measured highest zone-centre phonon that isn't an LO mode is 65 cm⁻¹, at 300 K (quoted by Zhang et al., Physical Review B, 2009).", "A measured frequency includes anharmonicity, which a harmonic one leaves out, and a mode that the measurement doesn't see can lie higher.", "Measured: bulk modulus 58.6 GPa (galena, single crystal, 298 K, adiabatic).", "Measured: bulk modulus 62 GPa (cubic, 293 K, polycrystal average from single-crystal data).", "Measured: bulk modulus 52.9 GPa."], "ground_state": {"method": "r²SCAN+rVV10", "program": "dft", "energy_above_hull_meV_per_atom": 0, "magnetic_order": "none"}, "notes_on_the_results": {"notes": ["A separate calculation of its harmonic spectrum, by frozen waves, found no imaginary mode at its own wavevectors."]}, "run_times": {"this_property": ["r²SCAN+rVV10 relaxation in a fixed cell, 3 runs (2 atoms, 9×9×9 k-mesh, 1 step): 5 to 8 s each on 4 vCPUs, summing to 18 s.", "r²SCAN+rVV10 finite-difference Γ-point phonons with their ground state, 3 runs (2 atoms, 9×9×9 k-mesh): 11 to 23 s each on 4 vCPUs (AMD EPYC), summing to 48 s.", "Together these used 4.4 vCPU-minutes."]}}